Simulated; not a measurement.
{"formula": "Tl2Zr(BO3)2", "space_group": "R-3m", "property": "Bader charges", "method": {"name": "r²SCAN+rVV10, with Bader's analysis of the density", "program": "our DFT code", "known_error": "In our tests on over 100 crystals, our DFT code's and VASP's mean charges of an element differed by 0.01 e in the median, and by about 0.3 e at most, in perchlorates, where our DFT code's match a calculation with all the electrons."}, "notes": ["A Bader charge is not an oxidation state: in a salt it's usually smaller, and in an alloy it also counts how the atoms share the space.", "Our own script averages the atoms' charges, and gives any maximum of the density on a bond between two like atoms of a non-metal or metalloid to those atoms.", "The values leave out spin–orbit coupling.", "The remaining notes are on the crystal's structure and ground state.", "The gap in r²SCAN+rVV10 is typically 20 to 30% too narrow, by our tests.", "With spin–orbit coupling a gap in r²SCAN+rVV10 is usually too narrow, so it needn't be nearer the real one than the gap without."], "caution": "The crystal's structure or ground state is in some doubt; see the notes after the results.", "structure": {"cell": {"a": 5.31, "c": 18.854}, "sites": [["Tl", "6c", 0, 0, 0.211], ["Zr", "3a", 0, 0, 0], ["B", "6c", 0, 0, 0.3973], ["O", "18h", 0.1494, 0.8506, 0.6019]], "relaxed_in": "r²SCAN+rVV10", "starting_structure": "a calculated one, made by putting other elements into a structure from the Materials Project or the Crystallography Open Database and relaxing it with the learned potential PET-OMat"}, "values": {"mean_charges_e": {"Tl": 0.78, "Zr": 2.76, "B": 2.42, "O": -1.53}, "mean_basin_volumes_Å3": {"Tl": 25.6, "Zr": 9.9, "B": 1.6, "O": 14.8}}, "ground_state": {"method": "r²SCAN+rVV10", "program": "our DFT code", "energy_above_hull_meV_per_atom": 0, "magnetic_order": "none"}, "notes_on_the_results": {"notes": ["The remaining notes are on the crystal's structure and ground state.", "The crystal's strongest bonds, judged by their lengths, formed layers before its relaxation, and now form a three-dimensional network."]}, "run_times": {"this_property": ["Our DFT code, r²SCAN+rVV10 single point with Bader charges (11 atoms, 245 k-points): 24 s on 4 vCPUs (Intel Xeon)."]}}